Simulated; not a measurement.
{"formula": "Cs3Mo2Cl9", "space_group": "P6_3/mmc", "property": "band gap and magnetic moments under pressure", "method": {"name": "r²SCAN+U+rVV10 (U = 2.7 eV on Mo), from cells of slightly less and more volume with the shape and atoms relaxed, at 0 K", "program": "dft", "known_error": "In our tests of r²SCAN on nine mostly stiff crystals without moments, the gap's dE/d ln V was on average 1.0 eV from the measured one and its dE/dP 7 meV per GPa, though a soft crystal's error per GPa can be many times that, and those tests say nothing of a magnet's slopes."}, "notes": ["The remaining notes are on the crystal's structure and ground state.", "r²SCAN+U+rVV10 can choose the wrong magnetic order, or give one to a crystal that really has none."], "caution": "Some of these results are doubtful; see the notes after them.", "values": {"gap_slope_with_pressure_meV_per_GPa": -55.9, "gap_slope_with_log_volume_eV": 0.89, "least_direct_gap_slope_with_log_volume_eV": 0.89, "log_moment_slope_with_log_volume": 0.07, "hydrostatic_bulk_modulus_GPa": 16.0}, "structure": {"cell": {"a": 7.224, "c": 18.09}, "sites": [["Cs", "2b", 0, 0, 0.25], ["Cs", "4f", "1/3", "2/3", 0.0744], ["Mo", "4f", "1/3", "2/3", 0.662], ["Cl", "6h", 0.5073, 0.0146, 0.25], ["Cl", "12k", 0.1724, 0.3448, 0.5891]], "relaxed_in": "r²SCAN+U+rVV10 (U = 2.7 eV on Mo)", "starting_structure": "a measured one from the Crystallography Open Database"}, "ground_state": {"method": "r²SCAN+U+rVV10", "program": "dft", "energy_above_hull_meV_per_atom": 0, "band_gap_eV": 3.63, "magnetic_order": "antiferromagnetic"}, "notes_on_the_results": {"notes": ["With 2% less and more volume (steps of 0.02 in ln V), and the shape and atoms relaxed, in the same magnetic order, the pressure changes by +0.34 and −0.29 GPa, which is a bulk modulus of 16.0 GPa. Each 1% of volume changes a by 0.30% and c by 0.39%.", "The r²SCAN+U+rVV10 gap changes by −18 meV when squeezed and by +18 meV when stretched, so dE/d ln V is 0.89 eV and dE/dP is −55.9 meV per GPa.", "The gap stays direct, so the least direct gap has nearly the same slope.", "The integral of the spin density's size, which is 0.45 μB per atom, changes by −0.15% when squeezed and by +0.14% when stretched, so d ln m/d ln V is 0.07.", "A slope of under 1 eV in the volume is within the method's error, so even its sign is unsure.", "The remaining notes are on the crystal's structure and ground state.", "A U works against bonds between atoms of Mo or W, and favours moments in their place. In this crystal, atoms of Mo or W have moments, and their polyhedra share edges or faces. Not all such neighbours really bond. But if these do, their moments, their couplings and the gap may be false, and a form with shorter bonds may be more stable.", "The gap in r²SCAN+U+rVV10 may be too narrow, but a U on Mo or W can also open a gap in a crystal that is really a metal."]}, "run_times": {"this_property": ["r²SCAN+U+rVV10 relaxation in a fixed cell, 6 runs (56 atoms, 30 k-points, spin-polarised): from 65 s (2 steps) to 1.8 min (5 steps) on 16 vCPUs (AMD EPYC), summing to 8.6 min.", "r²SCAN+U+rVV10 single point with band energies, 3 runs (56 atoms, 30 k-points, bands at 23 k-points, spin-polarised): 81 to 82 s each on 16 vCPUs (AMD EPYC), summing to 4.1 min.", "Together these used 3.4 vCPU-hours."]}}